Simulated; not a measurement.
{"formula": "BiNiSc2O6", "space_group": "R3", "property": "orbital make-up of the electronic states", "method": {"name": "r²SCAN+U (U = 2.4 eV on Ni), with Löwdin's projections of the states", "program": "our DFT code", "known_error": "In our tests on eleven compounds of Cr to Ni, VASP's U, which acts on other orbitals than our DFT code's, gave the d states 1 to 9 points more of the valence edge, in one made the lowest empty state another band's, and moved the d states' centre up by up to 0.4 eV and the anion's p down by up to 0.6 in the five where those were compared, while another choice of orbitals often changes a share by 10 to 60% of itself."}, "notes": ["Our DFT code projects the states on free atoms' orbitals, made orthogonal by Löwdin's method, and our own script averages over energy, so counts and shares are approximate.", "A shell's centre is the mean energy of the middle 80% of its filled states, over all its element's atoms, and its marks are the means around their 10% and 90% points. Its count includes its share of the bonds, so a formally empty shell has one too.", "What a shell has below the lowest energy that is counted, as in the 2s bands of N, O and F, is left out, so its count can be short.", "Energies are from the valence-band top, and states are counted down to −12 eV, or −17 for Bi 6s. A shell may have gaps between its marks, so its centre is a mean and needn't be a level. Weight in a distant band can pull a mark far out, and the centre too.", "The U lowers the filled states of the shell that it acts on and raises the empty ones, so these figures depend on its size.", "The shares of the highest filled and the lowest empty state are means over any states that are degenerate with them. Those within 0.3 eV can differ, since a flatter band nearby can outweigh that state.", "The rest of the states lies in shells that aren't named, such as most elements' outer s, or in no orbital, as between the atoms. Most metals' empty p shells aren't projected on, so their neighbours' counts and shares take in part of that weight.", "The d shell of Sc is wide enough to take in part of the neighbours' states, so its weight in the filled states can be too high.", "These states are calculated without spin–orbit coupling, which would split Bi 6p.", "The remaining notes are on the crystal's structure and ground state.", "In our tests on oxides of divalent Mn or Ni, the gap in r²SCAN with a U was mostly too narrow, by up to 1.8 eV.", "r²SCAN+U can choose the wrong magnetic order, or give one to a crystal that really has none."], "caution": "The crystal's structure or ground state is in some doubt; see the notes after the results.", "values": {"filled_shells": {"Bi 6s": {"electrons_per_atom": 1.5, "centre_eV": -8.75, "lower_mark_eV": -10.1, "upper_mark_eV": -0.5}, "Bi 6p": {"electrons_per_atom": 1.2, "centre_eV": -4.67, "lower_mark_eV": -5.8, "upper_mark_eV": -2.7}, "Ni 3d": {"electrons_per_atom": 8.2, "centre_eV": -3.28, "lower_mark_eV": -5.5, "upper_mark_eV": -1.5}, "Sc 3d": {"electrons_per_atom": 1.2, "centre_eV": -3.54, "lower_mark_eV": -5.5, "upper_mark_eV": -1.8}, "O 2p": {"electrons_per_atom": 5.0, "centre_eV": -3.06, "lower_mark_eV": -5.2, "upper_mark_eV": -1.5}}, "shares_within_0.3_eV_of_the_valence_band_top_percent": {"O 2p": 64, "Bi 6s": 21, "Sc 3d": 5, "Ni 3d": 4, "Bi 6p": 1, "the rest": 4}, "shares_within_0.3_eV_of_the_conduction_band_bottom_percent": {"O 2p": 63, "Bi 6s": 22, "Sc 3d": 6, "Ni 3d": 4, "Bi 6p": 1, "the rest": 4}, "shares_of_the_highest_filled_state_percent": {"O 2p": 62, "Bi 6s": 23, "Ni 3d": 6, "Sc 3d": 5, "Bi 6p": 1, "the rest": 3}, "shares_of_the_lowest_empty_state_percent": {"O 2p": 67, "Bi 6s": 18, "Sc 3d": 4, "Ni 3d": 1, "Bi 6p": 1, "the rest": 10}}, "structure": {"cell": {"a": 5.413, "c": 14.401}, "sites": [["Bi", "3a", 0, 0, 0], ["Ni", "3a", 0, 0, 0.4884], ["Sc", "3a", 0, 0, 0.2792], ["Sc", "3a", 0, 0, 0.7883], ["O", "9b", 0.0058, 0.6986, 0.886], ["O", "9b", 0.0279, 0.3, 0.389]], "relaxed_in": "r²SCAN+U (U = 2.4 eV on Ni)", "starting_structure": "a calculated one from the Alexandria database"}, "ground_state": {"method": "r²SCAN+U", "program": "our DFT code", "energy_above_hull_meV_per_atom": 114, "magnetic_order": "antiferromagnetic"}, "notes_on_the_results": {"notes": ["The remaining notes are on the crystal's structure and ground state.", "The electrons with a U may settle in several states, and this is the lowest that a search found in this cell."]}, "run_times": {"this_property": ["Our DFT code, r²SCAN+U single point with density of states (20 atoms, 7×7×7 k-mesh, 12×12×12 k-mesh for the density of states, spin-polarised): 3.6 min on 16 vCPUs (AMD EPYC)."]}}